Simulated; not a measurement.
{"formula": "Zr3Pt3Sb4", "space_group": "I-43d", "property": "refractive index and optical absorption", "method": {"name": "r²SCAN by independent particles, moved to HSE06's gap, without excitons, local fields, phonons or spin–orbit coupling", "program": "dft", "known_error": "In our tests on 54 crystals with direct gaps over 1.2 eV, it missed the refractive index measured below the gap by 3% on average, while Abbe numbers were about a quarter too high, and absorption near the edge was often only half the measured."}, "notes": ["If p, d or f levels of Pt and Sb form a band edge, spin–orbit coupling mixes them, which can brighten a weak or forbidden transition, though not one that parity forbids.", "The onsets share the error of HSE06's gap. In our tests on nine compounds of Pd, Pt or Ir without moments, none an oxide, fluoride or chloride, HSE06 missed the measured gap by 0.3 eV on average, either way.", "Coordinates of k are in the reciprocal axes of the conventional cell."], "caution": "Some of these results are doubtful; see the notes after them.", "structure": {"cell": {"a": 9.447}, "sites": [["Zr", "12a", 0.375, 0, 0.25], ["Pt", "12b", 0.875, 0, 0.25], ["Sb", "16c", 0.0903, 0.0903, 0.0903]], "relaxed_in": "r²SCAN", "starting_structure": "a calculated one from the Materials Project"}, "values": {"refractive_index_at_long_wavelengths": 4.92, "electronic_permittivity": 24.2, "refractive_index_at_589_nm": 5.42, "abbe_number": null, "onset_of_direct_absorption_at_1_per_μm_eV": 1.38, "onset_above_band_gap_eV": 0.28, "onset_of_direct_absorption_at_10_per_μm_eV": 1.46, "direct_absorption_at_589_nm_per_μm": 64, "efficiency_of_an_ideal_solar_cell_0.5_μm_thick_by_direct_absorption_percent": 24.7}, "ground_state": {"method": "r²SCAN", "program": "dft", "energy_above_hull_meV_per_atom": 64, "magnetic_order": "none"}, "notes_on_the_results": {"notes": ["Every transition is moved up by 0.21 eV, which makes the least direct gap 1.37 eV, as in HSE06. The band gap in HSE06 is 1.10 eV, and without phonons nothing is absorbed between the two.", "The transition across r²SCAN's least direct gap, at a point near k = (0.4, 0, 0), is weak: its Kane energy 2|p|²/m is 0.29 eV, as a mean over polarisations. That is summed over the 2 transitions within about 0.03 eV of the lowest. The first transition at that point whose mean Kane energy is 1 eV or more lies 0.47 eV higher. But absorption is strong just above that gap, so the transition across the least direct gap doesn't describe the edge.", "Up to 8 eV, the mean ε₂, smoothed by 0.1 eV, has peaks of 38 at 2.0 eV and 10 at 5.8 eV.", "Light of 589 nm lies above the direct gap, so the index there is the real part of a complex one, which we haven't tested and which can change fast with the wavelength. The index doesn't rise from 656 nm to 486, where it is 7.03 and 4.05, so it has no Abbe number.", "Sunlight (AM1.5G) offers 44.3 mA/cm² above the band gap of 1.10 eV, of which a film 500 nm thick on a mirror, with no reflection at its front, absorbs 33.7 by direct transitions. With only the radiative loss of a perfect absorber with that gap, a film's efficiency would be 24.7%.", "Spin–orbit coupling, which is left out, narrows the least direct gap by 0.12 eV, and may move the onsets by as much.", "The remaining notes are on the crystal's structure and ground state.", "Without spin–orbit coupling, a narrow gap in r²SCAN of a compound of Sb, Te, Hg or Tl can be too wide as well as too narrow."]}, "run_times": {"this_property": ["HSE06 single point with band energies (20 atoms, 32 k-points, bands at 3 k-points): 1.8 min on 16 vCPUs (Intel Xeon).", "r²SCAN single point with independent-particle optics (20 atoms, 5×5×5 k-mesh, 290 bands, k·p interpolation between the k-points): 3.2 min on 4 vCPUs (Intel Xeon).", "r²SCAN single point with independent-particle optics (20 atoms, 5×5×5 k-mesh, 1 k-point for the optics, 89 empty bands): 93 s on 4 vCPUs (Intel Xeon).", "Together these used 48 vCPU-minutes."]}}